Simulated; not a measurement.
{"material": "amorphous SiO₂/largely crystalline HfO₂ with an oxide layer of 75% Ba and 25% Gd", "family": "dipole layers between amorphous silica and largely crystalline hafnia", "design": {"dopant": "Gd", "codopant": "Ba", "share": 75}, "added_cations_1e14_per_cm2": {"Ba": 5.44, "Gd": 1.81}, "method": "Learned potentials made this structure. NEP89 quenched the two films, and PET-MAD relaxed them, and then, with every mass set to 25 u, melted the middle of the stack at 5000 K, held it at 3200 K for 4.5 ps, cooled it to 1400 K in 9 ps and then to 100 K, and relaxed it. r²SCAN in VASP at 420 eV (PAW, Γ point, dipole correction) then relaxed it for up to 12 steps, towards 0.12 eV/Å. Atoms tagged 0 stayed where the potentials put them, and those tagged 2 moved as one body. A threshold shift is the vacuum step of a blank, which is the same stack with a layer of HfO₂, less this stack's. The learned potential is poor for open 4f shells, so it melted Y in place of Gd, and only the DFT relaxation tells the two apart. There Gd is trivalent, with its 4f electrons held in the core, so their levels are left out of the gap. Our DFT code has no PAW file of Eu, Gd or Yb with 4f in the core, so VASP calculated these cells. The undoped ones are our DFT code's.", "check_against_measurements": "This method missed its check: for six elements, differences between mean shifts were 0.32 V off, where 0.25 was allowed and predicting no change gives 0.44. That supports a large change's direction, and not its size. The other quantities are unchecked. No measured shift was compared for Ba. Measured with Gd alone, in other stacks: about −0.35 V from a cap of unknown dose, though +0.11 V without the gate's silicon overlayer (Caraveo-Frescas et al., Applied Physics Letters, 2012).", "limits": "There is no silicon channel, gate metal or fixed charge, and the layer was put at the interface by hand. The potentials have no explicit long-range electrostatics. PET-MAD's energies favour large dipoles more than r²SCAN's do, so it probably exaggerates differences between layers. The slab's free faces can set its gap. The melt's height is fixed by an assumed volume for each oxide, which the added thickness mostly repeats.", "note": "This is one small glass. Its step scatters from glass to glass by 0.6 to 1.2 V, depending on the layer, so only the mean of many is a prediction. A state's shares are of its weight inside VASP's PAW spheres, and another division would give other shares.", "zero_of_the_shifts": "The blank only adds HfO₂ to HfO₂, which should shift nothing, yet its vacuum step lies 0.26 ± 0.05 V from that of the stack with no layer, for an unknown cause. So the zero of these shifts is unsure by about that much, and those from the blank were mostly more negative than the measured ones.", "threshold_shift_of_all_cells_V": {"mean": -1.005, "standard_error": 0.079, "cells": 126, "mean_from_the_stack_with_no_layer": -0.74}, "r2SCAN": {"vacuum_step_hafnia_less_silica_eV": -1.119, "slab_gap_eV": 3.187, "highest_filled_state_shares": {"O": 0.84, "Si": 0.0, "Hf": 0.0, "Gd": 0.0, "Ba": 0.15}, "lowest_empty_state_shares": {"O": 0.14, "Si": 0.0, "Hf": 0.86, "Gd": 0.0, "Ba": 0.0}, "threshold_shift_V": 0.065, "largest_force_left_eV_per_angstrom": 0.155, "dopants": {"Ba": {"effective_coordination_number": 4.28, "oxygen_bond_angstrom": 2.615, "share_of_its_oxygens_on_Si": 0.59, "share_of_its_oxygens_on_Hf": 0.36}, "Gd": {"effective_coordination_number": 5.9, "oxygen_bond_angstrom": 2.316, "share_of_its_oxygens_on_Si": 0.29, "share_of_its_oxygens_on_Hf": 0.79}}, "Si_O_Si_bridges": 44, "oxygens_on_one_Si": 9, "O_O_bonds": 0}, "structure_from_the_learned_potentials": {"cell_angstrom": [10.5, 10.5, 30.0], "elements": "O Si O O O Si Si Si Si O O Si O O Si O O Si O O O Si O O O O O Si Si Si O O O O O Si O Si O Si O O O Si Si O O O Si Si O O Si O Si O O O O O O Si O O Si O O O O O O Si Hf O O Hf O Hf O Hf O O Hf O Hf O O O O O Hf Hf Hf O O Hf O O O Hf O Hf O Hf O O O O Hf Hf Hf Hf O Hf O O O Hf O O O O O Hf O Hf O O O O Hf O O O O Hf O O O O O Hf O O O O Gd Ba O O Ba O Ba O Ba Ba O O Gd O Ba", "tags": "00010110100001111010110111100011010001011100000110011110100001100101011122221121112222111111222122112222111122111222211221212211111221112122221111111111111111111", "positions_angstrom": [[9.705, 2.914, 5.467], [5.353, 4.503, 6.878], [2.316, 9.972, 5.992], [8.481, 4.511, 11.53], [0.91, 6.389, 7.808], [5.05, 5.833, 16.138], [6.258, 9.324, 11.253], [0.956, 6.766, 6.208], [10.5, 8.24, 10.749], [6.154, 0.969, 8.073], [7.594, 1.298, 5.905], [10.492, 2.656, 8.617], [0.578, 3.699, 7.522], [6.918, 8.687, 9.899], [4.856, 3.537, 9.813], [9.26, 7.36, 10.243], [2.388, 0.123, 10.48], [9.18, 1.547, 6.244], [5.421, 10.492, 10.458], [6.654, 5.392, 6.498], [0.586, 4.657, 11.92], [2.449, 1.193, 11.77], [1.204, 1.643, 8.995], [0.26, 2.045, 14.859], [10.144, 8.383, 12.379], [7.62, 9.626, 12.154], [6.122, 5.657, 17.411], [7.882, 5.614, 7.504], [3.874, 9.891, 6.528], [2.011, 6.292, 8.993], [1.79, 7.888, 14.829], [6.919, 6.17, 10.496], [5.508, 2.968, 6.361], [1.382, 7.489, 10.205], [10.183, 0.298, 5.894], [0.75, 9.684, 6.457], [4.953, 0.424, 5.826], [7.746, 7.367, 9.723], [9.308, 1.839, 7.842], [2.329, 4.461, 11.45], [1.148, 0.67, 12.679], [6.316, 3.478, 10.592], [0.666, 5.363, 5.385], [6.073, 1.426, 6.508], [3.725, 6.947, 6.691], [9.153, 5.271, 6.659], [5.13, 4.514, 8.499], [2.012, 4.965, 9.848], [9.888, 3.683, 11.523], [10.303, 4.247, 6.201], [4.221, 5.457, 6.233], [9.924, 3.234, 9.973], [1.123, 0.068, 9.424], [9.345, 0.112, 13.786], [7.417, 4.608, 10.313], [3.804, 10.355, 8.092], [9.672, 2.423, 12.512], [2.442, 7.147, 5.755], [4.506, 8.368, 6.453], [0.769, 9.697, 8.09], [0.193, 8.203, 5.991], [8.838, 9.164, 13.165], [5.279, 8.404, 12.087], [7.91, 7.113, 8.154], [4.909, 0.551, 9.042], [10.487, 9.825, 10.348], [7.689, 4.542, 8.725], [4.314, 2.065, 9.429], [3.37, 6.848, 8.287], [3.704, 0.851, 12.653], [8.375, 8.219, 14.37], [10.398, 1.32, 13.468], [0.948, 6.476, 24.176], [0.94, 2.474, 22.608], [0.948, 4.999, 22.792], [4.446, 1.222, 24.189], [7.991, 8.74, 18.835], [0.881, 2.092, 16.819], [2.698, 5.326, 24.608], [1.079, 2.205, 20.583], [2.149, 2.773, 11.565], [1.055, 6.168, 18.899], [6.196, 3.885, 23.082], [6.198, 0.074, 24.615], [0.944, 1.219, 24.188], [7.944, 10.253, 22.794], [7.579, 0.935, 19.346], [9.868, 1.143, 20.389], [2.651, 8.256, 20.768], [5.186, 1.744, 15.997], [5.896, 4.813, 19.197], [4.152, 2.241, 20.543], [7.946, 6.475, 24.179], [4.443, 7.723, 22.601], [0.946, 10.254, 22.787], [9.62, 5.295, 18.383], [2.695, 2.516, 24.563], [7.941, 2.475, 22.603], [0.559, 8.995, 18.83], [9.483, 10.221, 19.048], [6.199, 7.765, 24.556], [7.945, 1.224, 24.187], [4.447, 10.25, 22.8], [2.696, 3.884, 23.087], [7.945, 4.044, 18.965], [4.026, 4.279, 10.967], [1.703, 2.506, 18.732], [9.419, 6.437, 20.153], [6.196, 9.137, 23.084], [9.695, 9.14, 23.073], [6.166, 9.954, 18.824], [3.874, 1.786, 17.349], [6.713, 9.899, 16.927], [4.447, 6.47, 24.184], [2.69, 7.768, 24.554], [9.688, 2.52, 24.565], [7.942, 7.725, 22.594], [0.748, 7.666, 20.28], [4.092, 5.804, 19.592], [9.697, 5.33, 24.606], [4.445, 4.999, 22.793], [5.512, 7.254, 15.46], [9.696, 7.77, 24.544], [4.515, 7.555, 20.4], [4.443, 2.471, 22.603], [2.695, 9.136, 23.079], [4.815, 8.47, 18.682], [0.103, 3.993, 17.237], [8.993, 6.462, 17.02], [6.182, 8.977, 20.9], [7.926, 7.661, 20.548], [9.697, 0.076, 24.604], [6.196, 5.324, 24.607], [9.628, 8.926, 20.968], [4.445, 3.37, 18.728], [8.159, 2.581, 20.415], [2.692, 0.073, 24.607], [6.418, 6.343, 20.415], [7.946, 5.002, 22.791], [0.948, 7.724, 22.59], [6.193, 2.516, 24.558], [9.694, 3.887, 23.088], [6.165, 3.337, 20.845], [2.681, 3.208, 16.472], [9.834, 3.613, 20.936], [2.643, 1.024, 20.905], [7.399, 7.856, 16.336], [2.594, 8.496, 17.04], [5.339, 4.699, 15.029], [2.782, 5.336, 12.757], [7.651, 1.563, 15.988], [9.845, 0.881, 17.467], [5.419, 6.016, 12.831], [2.351, 0.628, 16.801], [3.777, 2.965, 14.136], [0.481, 6.039, 14.488], [3.538, 5.892, 16.729], [2.696, 3.643, 20.949], [2.568, 4.684, 18.272], [4.71, 0.853, 19.063], [2.808, 8.771, 12.849]]}, "structure_after_r2SCAN": {"cell_angstrom": [10.5, 10.5, 30.0], "elements": "O Si O O O Si Si Si Si O O Si O O Si O O Si O O O Si O O O O O Si Si Si O O O O O Si O Si O Si O O O Si Si O O O Si Si O O Si O Si O O O O O O Si O O Si O O O O O O Si Hf O O Hf O Hf O Hf O O Hf O Hf O O O O O Hf Hf Hf O O Hf O O O Hf O Hf O Hf O O O O Hf Hf Hf Hf O Hf O O O Hf O O O O O Hf O Hf O O O O Hf O O O O Hf O O O O O Hf O O O O Gd Ba O O Ba O Ba O Ba Ba O O Gd O Ba", "tags": "00010110100001111010110111100011010001011100000110011110100001100101011122221121112222111111222122112222111122111222211221212211111221112122221111111111111111111", "positions_angstrom": [[9.705, 2.914, 5.467], [5.353, 4.503, 6.878], [2.316, 9.972, 5.992], [8.494, 4.463, 11.546], [0.91, 6.389, 7.808], [5.442, 5.572, 16.026], [6.306, 9.321, 11.243], [0.956, 6.766, 6.208], [10.548, 8.236, 10.715], [6.154, 0.969, 8.073], [7.594, 1.298, 5.905], [10.492, 2.656, 8.617], [0.578, 3.699, 7.522], [6.972, 8.693, 9.893], [4.872, 3.53, 9.803], [9.309, 7.348, 10.224], [2.445, 0.101, 10.416], [9.18, 1.547, 6.244], [5.482, 10.503, 10.443], [6.654, 5.392, 6.498], [0.613, 4.618, 11.913], [2.503, 1.162, 11.712], [1.204, 1.643, 8.995], [0.452, 1.901, 14.827], [10.256, 8.359, 12.346], [7.68, 9.528, 12.175], [6.556, 5.376, 17.261], [7.882, 5.614, 7.504], [3.874, 9.891, 6.528], [2.011, 6.292, 8.993], [2.032, 7.704, 14.797], [6.971, 6.165, 10.51], [5.508, 2.968, 6.361], [1.426, 7.493, 10.171], [10.183, 0.298, 5.894], [0.75, 9.684, 6.457], [4.953, 0.424, 5.826], [7.788, 7.364, 9.725], [9.308, 1.839, 7.842], [2.353, 4.425, 11.445], [1.197, 0.6, 12.584], [6.332, 3.466, 10.578], [0.666, 5.363, 5.385], [6.073, 1.426, 6.508], [3.725, 6.947, 6.691], [9.153, 5.271, 6.659], [5.13, 4.514, 8.499], [2.019, 4.964, 9.852], [9.906, 3.646, 11.537], [10.303, 4.247, 6.201], [4.221, 5.457, 6.233], [9.92, 3.206, 9.983], [1.142, 0.068, 9.413], [9.431, 0.043, 13.762], [7.442, 4.594, 10.321], [3.804, 10.355, 8.092], [9.73, 2.387, 12.544], [2.442, 7.147, 5.755], [4.506, 8.368, 6.453], [0.769, 9.697, 8.09], [0.193, 8.203, 5.991], [8.941, 9.083, 13.144], [5.282, 8.415, 12.037], [7.91, 7.113, 8.154], [4.909, 0.551, 9.042], [10.508, 9.828, 10.337], [7.689, 4.542, 8.725], [4.317, 2.064, 9.419], [3.37, 6.848, 8.287], [3.764, 0.805, 12.58], [8.586, 8.072, 14.33], [10.491, 1.246, 13.431], [1.417, 6.128, 23.979], [1.408, 2.126, 22.411], [1.416, 4.651, 22.595], [4.914, 0.874, 23.992], [8.424, 8.42, 18.655], [1.293, 1.733, 16.689], [3.166, 4.977, 24.412], [1.556, 1.829, 20.403], [2.18, 2.736, 11.525], [1.488, 5.907, 18.744], [6.664, 3.537, 22.885], [6.666, -0.274, 24.418], [1.413, 0.871, 23.991], [8.412, 9.904, 22.597], [8.005, 0.608, 19.243], [10.327, 0.824, 20.205], [3.121, 7.91, 20.576], [5.526, 1.493, 15.782], [6.34, 4.478, 19.028], [4.598, 1.913, 20.35], [8.415, 6.127, 23.982], [4.911, 7.375, 22.404], [1.414, 9.906, 22.59], [10.063, 4.986, 18.28], [3.163, 2.168, 24.366], [8.41, 2.127, 22.406], [1.008, 8.712, 18.68], [9.915, 9.892, 18.895], [6.667, 7.417, 24.359], [8.414, 0.876, 23.99], [4.916, 9.902, 22.603], [3.164, 3.536, 22.89], [8.384, 3.712, 18.793], [4.042, 4.265, 10.954], [2.292, 1.991, 18.568], [9.868, 6.127, 20.006], [6.664, 8.789, 22.887], [10.164, 8.792, 22.876], [6.585, 9.659, 18.718], [4.252, 1.45, 17.161], [7.104, 9.673, 16.843], [4.915, 6.122, 23.987], [3.158, 7.42, 24.357], [10.157, 2.172, 24.368], [8.41, 7.377, 22.397], [1.202, 7.372, 20.109], [4.56, 5.45, 19.46], [10.166, 4.982, 24.409], [4.914, 4.651, 22.596], [5.773, 7.065, 15.432], [10.165, 7.422, 24.347], [4.986, 7.201, 20.232], [4.911, 2.123, 22.406], [3.163, 8.788, 22.882], [5.315, 8.113, 18.529], [0.61, 3.613, 17.33], [9.443, 6.097, 16.863], [6.649, 8.643, 20.738], [8.374, 7.34, 20.37], [10.166, -0.272, 24.407], [6.665, 4.976, 24.41], [10.065, 8.609, 20.786], [4.932, 3.031, 18.531], [8.625, 2.261, 20.246], [3.16, -0.275, 24.41], [6.893, 6.018, 20.215], [8.414, 4.654, 22.594], [1.417, 7.376, 22.393], [6.662, 2.168, 24.361], [10.163, 3.539, 22.891], [6.619, 3.018, 20.674], [3.05, 2.869, 16.311], [10.307, 3.28, 20.741], [3.122, 0.692, 20.802], [7.726, 7.572, 16.314], [3.044, 8.156, 16.939], [5.78, 4.533, 14.841], [2.816, 5.272, 12.768], [7.995, 1.382, 15.978], [10.259, 0.555, 17.338], [5.405, 6.04, 12.795], [2.744, 0.292, 16.543], [4.123, 2.861, 14.006], [0.644, 5.889, 14.457], [3.94, 5.532, 16.623], [3.137, 3.302, 20.737], [2.952, 4.313, 18.173], [5.117, 0.522, 18.873], [2.816, 8.762, 12.826]]}, "run_times": ["melt and quench of 2 cells with the learned potential PET-MAD, 64 runs (161 atoms): 1,948 to 7,378 s each on 4 vCPUs (AMD EPYC, Intel Xeon).", "r²SCAN relaxation in VASP, 126 runs (161 atoms): 1,208 to 7,001 s each on 16 vCPUs (AMD EPYC, Intel Xeon).", "HSE06 single point in VASP, 4 runs (161 atoms): 1,937 to 2,268 s each on 16 vCPUs (AMD EPYC)."]}